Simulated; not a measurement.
{"formula": "Sr2AgAu3Sn4", "space_group": "P-4m2", "property": "electric field gradients and quadrupole couplings", "method": {"name": "r²SCAN", "program": "dft", "known_error": "These runs use's own PAW data, which differ from the ground state's."}, "notes": ["The gradients are for atoms at rest. Vzz is the tensor's principal value of largest size. A coupling is the size of eQVzz/h, for the isotope's tabulated quadrupole moment Q (Stone, IAEA, INDC(NDS)-0833, 2021). A site's number counts its element's sites in the structure's order.", "Spin–orbit coupling is left out, which can move the gradients at and beside Au and Sn. In our tests it moved some heavy elements' by next to nothing, and Bi's in Bi₂Se₃ by over half."], "caution": "Some of these results are doubtful; see the notes after them.", "structure": {"cell": {"a": 4.687, "c": 11.454}, "sites": [["Sr", "2g", 0, 0.5, 0.2413], ["Ag", "1a", 0, 0, 0], ["Au", "1b", 0.5, 0.5, 0], ["Au", "2g", 0, 0.5, 0.6361], ["Sn", "1c", 0.5, 0.5, 0.5], ["Sn", "1d", 0, 0, 0.5], ["Sn", "2g", 0, 0.5, 0.8705]], "relaxed_in": "r²SCAN", "starting_structure": "a calculated one from the Alexandria database"}, "values": {"sites": {"Sr": {"Vzz_1e21_V_per_m2": 2.11, "asymmetry": 0.01, "isotope": "87Sr", "quadrupole_coupling_size_MHz": 15.6, "highest_NQR_line_MHz": 2.59}, "Ag": {"Vzz_1e21_V_per_m2": -2.22, "asymmetry": 0.0}, "Au1": {"Vzz_1e21_V_per_m2": -4.6, "asymmetry": 0.0, "Vzz_axis": "along c", "isotope": "197Au", "quadrupole_coupling_size_MHz": 60.9, "highest_NQR_line_MHz": 30.4}, "Au2": {"Vzz_1e21_V_per_m2": -5.78, "asymmetry": 0.12, "Vzz_axis": "along c (towards a neighbouring Sn)", "isotope": "197Au", "quadrupole_coupling_size_MHz": 76.5, "highest_NQR_line_MHz": 38.3}, "Sn1": {"Vzz_1e21_V_per_m2": -10.9, "asymmetry": 0.0}, "Sn2": {"Vzz_1e21_V_per_m2": -11.0, "asymmetry": 0.0}, "Sn3": {"Vzz_1e21_V_per_m2": -3.0, "asymmetry": 0.59}}}, "ground_state": {"method": "r²SCAN", "program": "dft", "energy_above_hull_meV_per_atom": 0, "magnetic_order": "none"}, "notes_on_the_results": {"notes": ["At Au1, a coarser mesh of k-points changes the gradient by 13%.", "At Au2, a coarser mesh of k-points changes the gradient by 5%.", "By Löwdin's projections in the DFT code, Au1's d orbitals hold 9.65 electrons, and dxy + dx²−y² − (dxz + dyz)/2 − dz² is +0.01, with z along the axis of Vzz; Au2's d orbitals hold 9.62 electrons, and dxy + dx²−y² − (dxz + dyz)/2 − dz² is 0.00, with z along the axis of Vzz. These counts move charge from anions to cations, so they compare only between sites with like neighbours, and to about 0.03 electron. A positive imbalance makes Vzz more positive, but uneven p orbitals, which aren't counted, often outweigh it.", "The gradient at Au1 and Au2 is less sure than the known error says. Those of linear gold(I) were 11 to 38% too small, and those of square-planar gold(III) up to 1.9 mm/s off, most of all where the measured one is near zero.", "At Sr, Ag, Sn1, Sn2 and Sn3, a coarser mesh of k-points may change the gradient by up to a quarter, or by 0.04 × 10²¹ V/m² where it is small."]}, "run_times": {"this_property": ["r²SCAN single point with electric field gradients (10 atoms, 1,568 k-points): 94 s on 4 vCPUs (Intel Xeon).", "r²SCAN single point with electric field gradients on a coarser k-mesh as a check (10 atoms, 768 k-points): 49 s on 4 vCPUs (Intel Xeon).", "r²SCAN single point (10 atoms, 384 k-points): 54 s on 4 vCPUs (AMD EPYC).", "Together these used 13 vCPU-minutes."]}}